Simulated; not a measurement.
{"formula": "Li6V2O7", "space_group": "P-1", "property": "effective masses", "method": {"name": "r²SCAN+U without spin–orbit coupling or phonons, as the bare bands' conductivity masses, averaged over each edge's carriers at 300 K", "program": "The DFT code and BoltzTraP2 26.3.1"}, "notes": ["A carrier's mass is the harmonic mean over directions.", "The distance to the next band is the least at one k-point, among the states within 0.1 eV of the edge.", "The moments are held in their order, which a real crystal may have lost at 300 K. Another order, even of nearly the same energy, can halve or double a heavy mass.", "Values are capped at 50 mₑ. A heavier mass is only rough, and the interpolation's noise can make it far too light.", "These masses can depend strongly on the U, and with the same U two codes differed by a quarter in one of our tests. Real carriers in such a crystal may hop as small polarons, which are left out.", "The remaining notes are on the crystal's structure and ground state.", "r²SCAN+U can choose the wrong magnetic order, or give one to a crystal that really has none.", "A U can give moments to a compound with one d electron that really has none, as it does the metal SrVO₃, and VO₂, whose ions really pair."], "caution": "Some of these results are doubtful; see the notes after them.", "structure": {"cell": {"a": 5.023, "b": 5.015, "c": 5.713, "alpha": 87.48, "beta": 71.16, "gamma": 78.93}, "sites": [["Li", "2i", 0.2503, 0.5761, 0.4334], ["Li", "2i", 0.2691, 0.1268, 0.159], ["Li", "2i", 0.2993, 0.1468, 0.6978], ["V", "2i", 0.2523, 0.6443, 0.9263], ["O", "1a", 0, 0, 0], ["O", "2i", 0.0008, 0.4952, 0.2292], ["O", "2i", 0.4699, 0.7575, 0.6444], ["O", "2i", 0.4775, 0.7241, 0.1254]], "relaxed_in": "r²SCAN+U (U = 1 eV on V)", "starting_structure": "a calculated one from the Open Quantum Materials Database"}, "values": {"electron_mass_mₑ": 5.6, "electron_masses_by_direction_mₑ": {"at 8° from [10−1]": 2.7, "at 21° from [1−11]": 8.6, "at 11° from [111]": 22}, "electron_density_of_states_mass_mₑ": 5.9, "effective_density_of_conduction_states_at_300_K_per_cm3": 3.6e+20, "distance_to_the_next_conduction_band_of_its_spin_eV": 0.02, "hole_mass_mₑ": 34, "hole_masses_by_direction_mₑ": {"at 6° from [1−10]": 21, "at 6° from [110]": 30, "at 6° from the normal to the ab plane": "over 50"}, "hole_density_of_states_mass_mₑ": 25, "effective_density_of_valence_states_at_300_K_per_cm3": 3.1e+21, "distance_to_the_next_valence_band_of_its_spin_eV": 0.0}, "ground_state": {"method": "r²SCAN+U", "program": "dft", "energy_above_hull_meV_per_atom": 22, "magnetic_order": "antiferromagnetic"}, "notes_on_the_results": {"notes": ["Holes: 20.7 mₑ at 6° from [1−10], 30.0 at 6° from [110] and 180 at 6° from the normal to the ab plane, with a harmonic mean of 34.5. Their density-of-states mass, with all bands and valleys, is 24.9 mₑ. At the edge's own wavevector, the next band of its spin lies 0.05 eV lower. Among the states within 0.1 eV of the edge, that vertical distance falls to zero.", "The gap of these bands, 1.42 eV, is well under HSE06's, 2.99, but HSE06 can overstate the gaps of such compounds, so either may be the nearer.", "The magnetic cell is twice as large as the crystal's primitive cell. That folds the bands, so the next band can be the same one, brought from another wavevector."], "on_the_method": {"known_error": "We have no test on magnets or on bands as narrow as its electrons' and holes', whose masses depend strongly on the functional and the U, and whose real carriers often hop as small polarons."}}, "run_times": {"this_property": ["r²SCAN+U single point with band energies, 6 runs (30 atoms, 168 k-points, spin-polarised): from 18 s (bands at 1 k-point) to 1.9 min (bands at 320 k-points) on 16 vCPUs, summing to 4.9 min.", "BoltzTraP2, band interpolation and Boltzmann transport (30 atoms, 12 bands, 435 irreducible k-points): 7 s on 4 vCPUs (AMD EPYC).", "Together these used 78 vCPU-minutes."]}}